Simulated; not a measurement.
{"formula": "CaBiPuO6", "space_group": "P-31c", "property": "relaxed structure and formation energy", "method": {"name": "r²SCAN+U (U = 1 eV on Pu)", "program": "dft", "known_error": "On 18 oxides and halides of Np and Pu in our tests, each left out of the fit of its elements' energies, it missed measured formation enthalpies by 0.04 eV per atom on average, but, partly against estimated enthalpies, it put some halides 0.05 to 0.27 too low."}, "notes": ["A learned potential took the relaxation's first steps, and DFT finished it. No distortion of lower symmetry was looked for, except any that an order of spins or orbitals brings, so the crystal may be unstable against one.", "The values with spin–orbit coupling rest on a further run, with no atom moved and the spins started along c. All the others leave it out. Without spin–orbit coupling, the formation energy of a compound of Pb or Bi is probably too low.", "The hull is built from a list of measured and predicted phases of these elements, in the same method. Most of those were relaxed by a learned potential and then loosely by DFT, which in a few left the potential's cell as it was.", "The energies of the metals with a U, and of O₂, F₂ and Cl₂, each have a shift that is fitted to measured formation enthalpies.", "The density takes Pu's mass number as 244.", "The formation energy is relative to fcc Ca, rhombohedral Bi, Pu's fitted energy and O₂'s fitted energy.", "Our list of phases has no other structure of this formula, so none was compared.", "The moments on plutonium are the spins alone, without the orbital moment, which opposes the spin and is usually as large or larger. The real moments on plutonium, and their order, may be quite different, or they may vanish.", "Plutonium has no stable isotope, so this crystal is radioactive.", "Its gap is called direct or indirect in the zone of the magnetic cell, which is twice as large as the crystal's primitive cell and folds its bands.", "The formation energy isn't corrected for spin–orbit coupling.", "In our tests on NpO₂ and PuO₂, the gap in r²SCAN+U was 0.9 to 1.4 eV too narrow (against the measured gaps in McCleskey et al., J. Appl. Phys. 113, 013515, 2013).", "With spin–orbit coupling a gap in r²SCAN+U is usually too narrow, so it needn't be nearer the real one than the gap without.", "r²SCAN+U can choose the wrong magnetic order, or give one to a crystal that really has none."], "caution": "Some of these results are doubtful; see the notes after them.", "structure": {"cell": {"a": 5.814, "c": 9.354}, "sites": [["Ca", "2b", 0, 0, 0], ["Bi", "2c", "1/3", "2/3", 0.25], ["Pu", "2d", "2/3", "1/3", 0.25], ["O", "12i", 0.0427, 0.3761, 0.6336]], "relaxed_in": "r²SCAN+U (U = 1 eV on Pu)", "before_relaxation": {"source": "a calculated one from the Alexandria database", "space_group": "P-31c", "cell": {"a": 5.841, "c": 9.6}, "sites": [["Ca", "2b", 0, 0, 0], ["Bi", "2c", "1/3", "2/3", 0.25], ["Pu", "2d", "2/3", "1/3", 0.25], ["O", "12i", 0.0424, 0.3755, 0.6349]]}}, "values": {"formation_energy_eV_per_atom": -2.259, "energy_above_hull_meV_per_atom": 147, "band_gap_eV": 1.97, "gap_is_direct": true, "least_direct_gap_eV": 1.97, "density_g_per_cm3": 7.14, "volume_Å3_per_atom": 15.21, "magnetic_order": "antiferromagnetic", "kind_of_order_is_decided_in_this_method": false, "net_moment_μB_per_formula_unit": 0.0, "band_gap_with_spin_orbit_eV": 1.66, "dimensions_of_bonding": 3, "is_polar": false, "nearest_neighbours_Å": {"Pu–O": 2.01, "Bi–O": 2.34, "Ca–O": 2.42}, "neighbours": {"Ca": "6 O at 2.42 Å [CaO₆ octahedron, angles 84 to 96°]", "Bi": "6 O at 2.34 Å [BiO₆ octahedron, angles 72 to 100°]", "Pu": "6 O at 2.01 Å [PuO₆ octahedron, angles 87 to 93°]", "O": "1 Pu at 2.01 Å, 1 Bi at 2.34 Å and 1 Ca at 2.42 Å"}, "shortest_distances_of_other_pairs_Å": {"Bi–Pu": 3.36}, "lowest_mixture_of_other_formulas": [{"formula": "CaPu3O8", "space_group": "P2/m", "share_of_atoms": 0.444, "formation_energy_eV_per_atom": -3.322, "structure_is_by_analogy": true}, {"formula": "Ca2Bi2O7", "space_group": "Imma", "share_of_atoms": 0.407, "formation_energy_eV_per_atom": -1.955, "structure_is_by_analogy": true}, {"formula": "BiO2", "space_group": "C2/c", "share_of_atoms": 0.111, "formation_energy_eV_per_atom": -1.199, "structure_is_from": "the Materials Project"}, {"formula": "O2", "share_of_atoms": 0.037}], "energy_above_that_mixture_meV_per_atom": 147}, "notes_on_the_results": {"notes": ["The lowest orders that were compared lie within 1 meV per magnetic atom of each other, so in this method the crystal would order only below about 10 K, if at all, unless other pairs of spins couple more strongly.", "Through its 6 O, Ca shares corners with 6 Bi and 6 Pu. Through its 6 O, Bi shares edges with 3 Pu, and corners with 6 Ca. Through its 6 O, Pu shares edges with 3 Bi, and corners with 6 Ca.", "The magnetic order is undecided, since the lowest states are too close to rank with confidence.", "Occupations of the f shells' natural orbitals, out of 1 for each spin, with U = 1 eV on Pu: Pu, majority 0.99, 0.52, 0.51, 0.49, 0.25, 0.22 × 2 and minority 0.35 × 3, 0.21, 0.19 × 2, 0.00. These 5f orbitals are found without spin–orbit coupling, which would mix them, so the real states are combinations of them.", "The electrons with a U may settle in several states, and this is the lowest that a search found in this cell.", "Its band edges weren't searched for again with spin–orbit coupling, so its gap with that may be too wide."]}, "run_times": {"relaxation_and_ground_state": ["The learned potential PET-OMat, first guess at the structure, which DFT may not use (18 atoms): 7 s on 4 vCPUs (AMD EPYC).", "r²SCAN+U single point, 8 runs: from 14 s (18 atoms, 48 k-points, light settings) to 1.7 min (36 atoms, 8 k-points, spin-polarised, light settings) on 4 vCPUs (Intel Xeon), summing to 5.9 min.", "r²SCAN+U single point, 8 runs (spin-polarised): from 11 s (36 atoms, 24 k-points, light settings) to 4.3 min (36 atoms, 96 k-points) on 16 vCPUs, summing to 8.3 min.", "r²SCAN+U search for the lowest filling of the orbitals, 2 runs (spin-polarised, light settings): 69 s (36 atoms, 6 k-points) and 3.1 min (18 atoms, 12 k-points) on 4 vCPUs (Intel Xeon).", "r²SCAN+U relaxation (18 atoms, 48 k-points, spin-polarised, 5 steps): 19 s on 16 vCPUs (AMD EPYC).", "r²SCAN+U single point with band energies, 4 runs (36 atoms, spin-polarised): from 72 s (12 k-points, bands at 13 k-points) to 8.5 min (96 k-points, bands at 68 k-points) on 16 vCPUs, summing to 14 min.", "r²SCAN+U+SOC single point with band energies (36 atoms, 12 k-points, bands at 13 k-points): 11 min on 16 vCPUs (Intel Xeon).", "Together these used 9.7 vCPU-hours."]}}